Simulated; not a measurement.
{"formula": "Pt8CuGa2", "space_group": "C2/m", "property": "Bader charges", "method": {"name": "r²SCAN, with Bader's analysis of the density", "program": "our DFT code", "known_error": "In our tests on over 100 crystals, our DFT code's and VASP's mean charges of an element differed by 0.01 e in the median, and by about 0.3 e at most, in perchlorates, where our DFT code's match a calculation with all the electrons."}, "notes": ["Sites are numbered by element in the order of the structure's list, and are given only where an element's atoms differ by 0.05 e or more.", "A Bader charge is not an oxidation state: in a salt it's usually smaller, and in an alloy it also counts how the atoms share the space.", "Our own script averages the atoms' charges, and gives any maximum of the density on a bond between two like atoms of a non-metal or metalloid to those atoms.", "Electrons between the atoms, as in an electride, count as an atom's unless the density has a maximum there.", "The values leave out spin–orbit coupling."], "values": {"mean_charges_e": {"Pt": -0.3, "Cu": 0.46, "Ga": 0.98}, "charges_of_unlike_sites_e": {"Pt1": -0.3, "Pt2": -0.31, "Pt3": -0.37, "Pt4": -0.22}, "mean_basin_volumes_Å3": {"Pt": 16.6, "Cu": 10.5, "Ga": 9.9}}, "structure": {"cell": {"a": 13.899, "b": 3.981, "c": 6.19, "beta": 107.71}, "sites": [["Pt", "4i", 0.0971, 0, 0.4622], ["Pt", "4i", 0.1759, 0, 0.9307], ["Pt", "4i", 0.3519, 0, 0.784], ["Pt", "4i", 0.4559, 0, 0.2676], ["Cu", "2a", 0, 0, 0], ["Ga", "4i", 0.2799, 0, 0.3436]], "relaxed_in": "r²SCAN", "starting_structure": "a calculated one from the Alexandria database"}, "ground_state": {"method": "r²SCAN", "program": "our DFT code", "energy_above_hull_meV_per_atom": 79, "magnetic_order": "none"}, "run_times": {"this_property": ["Our DFT code, r²SCAN single point with Bader charges (11 atoms, 600 k-points): 23 s on 16 vCPUs (Intel Xeon)."]}}